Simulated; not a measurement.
{"material": "amorphous Ge₂₅Te₆₆Se₉", "family": "selector and phase-change alloys", "design": {"base": "Te", "second": "Se", "second_percent": 9, "third": "Ge", "third_percent": 25, "fourth": null, "fourth_percent": 0}, "nominal_atomic_percent": {"Ge": 25.0, "Se": 9.0, "Te": 66.0}, "method": "A learned potential (a NEP) cooled 6 melts of about 100 atoms (starting temperature 1200 K) at 0.7 K/ps, under 0.3 GPa, and another, PET-MAD, annealed them. r²SCAN+rVV10 then relaxed each glass's atoms and volume at 0 K. The melts were cooled under a load, which was chosen to bring six trial glasses near their measured densities. So fast a quench leaves more disorder than a real glass has, and the composition may really crystallise or unmix. VASP then calculated the cells in r²SCAN+rVV10 at one k-point, without spin. A cell counts as relaxed if no force is over 0.15 eV/Å. A learned potential proposes how the ions follow a strain or a field, and directions in which it slides are pinned. That can leave one cell's modulus a fifth too high. The moduli are Voigt's averages, an upper bound. Neighbours are counted within 0.4 Å of the sum of their covalent radii but not across four-membered rings, and their means are over the atoms. The mean bond length averages each kind of bond's median. The formation energy is from the elements' crystals and molecules, whose runs had their own cutoff and k-meshes, with no correction. The electrons' responses are plain r²SCAN's. The spectrum is of independent electrons on a finer mesh, with the empty bands raised by HSE06's shift. Tauc's line is fitted where α is 100,000 to 400,000 per cm. The index is at 1550 nm, from that spectrum alone. The index leaves out the defects' absorption, below the Tauc gap or under 0.25 eV in r²SCAN. A nearly gapless cell's index can be a fifth from the others'.", "check_against_measurements": {"summary": "Against measurements on chalcogenide films and glasses, this method's mean error, and its root-mean-square error in a change, were: density 3% low and 4% (32 cases, and 1 with no value); Young's modulus 14% low and 20% (32 cases); index 7% high and 11% (18 cases); dielectric constant κ 4% high and 24% (8 cases, and 2 with no value); Tauc gap 22% low and 29% (27 cases). Over amorphous materials of all sorts, they were 1% high and 2% for 50 bond lengths, and 1% high and 13% for 53 coordination numbers. Between like materials the Tauc gap did no better than predicting no change. There were too few cases to judge dielectric constant κ. No formation energy or thermal conductivity was compared.", "properties": {"density": {"bar": "met", "least_change_taken_as_resolved": "10%"}, "Young's modulus": {"bar": "missed, with an error in a change of 20%, against a bar of 13% and 44% for predicting no change", "least_change_taken_as_resolved": "22%"}, "refractive index": {"bar": "missed, with an error in a change of 11%, against a bar of 3.5% and 22% for predicting no change", "least_change_taken_as_resolved": "13%"}, "mean bond length": {"bar": "missed, with an error in a change of 2.7% among films, against a bar of 2% and 22% for predicting no change", "least_change_taken_as_resolved": "4%"}, "mean coordination number": {"bar": "missed, with an error in a change of 13% (15% among films), against a bar of 10% and 69% for predicting no change", "least_change_taken_as_resolved": "17%"}}, "failed": {"Tauc gap, between like materials": "an error in a change of 29%, against a bar of 9% and 24% for predicting no change"}}, "remarks": ["Tauc's line is fitted to the cells' mean r²SCAN spectrum of independent electrons, raised by that much, where α is 100,000 to 400,000 cm⁻¹."], "density_g_per_cm3": {"mean": 5.299, "standard_error": 0.023, "cells": 6}, "youngs_modulus_gpa": {"mean": 19.649, "standard_error": 0.459, "cells": 6}, "refractive_index": {"mean": 4.249, "standard_error": 0.092, "cells": 4}, "static_dielectric_constant": {"mean": 28.014, "standard_error": 1.116, "cells": 3}, "tauc_gap_ev": {"mean": 0.693, "standard_error": 0.022, "cells": 4}, "mean_coordination": {"mean": 2.6, "standard_error": 0.024, "cells": 6}, "mean_bond_length_angstrom": {"mean": 2.659, "standard_error": 0.007, "cells": 6}, "formation_energy_ev_per_atom": {"mean": 0.04, "standard_error": 0.003, "cells": 6}, "reuss_lower_bound_on_youngs_modulus_gpa": 17.819, "neighbours": {"Ge": {"Ge": {"number": 0.133, "median_distance_angstrom": 2.505}, "Se": {"number": 0.7, "median_distance_angstrom": 2.403}, "Te": {"number": 2.933, "median_distance_angstrom": 2.64}}, "Se": {"Ge": {"number": 1.944, "median_distance_angstrom": 2.403}, "Te": {"number": 0.13, "median_distance_angstrom": 2.594}}, "Te": {"Ge": {"number": 1.111, "median_distance_angstrom": 2.64}, "Te": {"number": 1.101, "median_distance_angstrom": 2.829}}}, "spectrum": {"note": "Near and below the gap it includes the defect states that so fast a quench leaves.", "photon_energy_ev": [0.2, 0.7, 1.2, 1.7, 2.2, 2.7, 3.2, 3.7], "epsilon_2": [0.0, 1.459, 6.846, 13.395, 15.159, 14.978, 12.592, 10.83]}, "notes_on_the_results": {"remarks": ["Cell 3 gave no response to a field. Its gap in r²SCAN is under 0.25 eV, which is too narrow for a finite field.", "HSE06's highest filled and lowest empty levels at Γ, which may be a defect's, lie 0.85, 0.86, 0.39, 0.86 eV apart in the cells. It puts the six levels on each side of the gap 0.34 eV further apart, on average, than r²SCAN does.", "The cells' own indices are 4.359, 4.037, 4.171, 4.436, and those cells' mean density is 5.313 g/cm³.", "These cells' mean spectrum absorbs at the index's wavelength (α is about 10,000 cm⁻¹), so that figure is the real part."]}, "run_times": ["melt and quench on a learned NEP in LAMMPS, and an anneal on PET-MAD-S 1.6, 6 runs (100 atoms): 846 to 1,063 s each on 4 vCPUs (AMD EPYC).", "r²SCAN+rVV10 relaxation in VASP, 6 runs (100 atoms): 739 to 3,004 s each on 16 vCPUs (AMD EPYC).", "r²SCAN response to a field in VASP, 3 runs (100 atoms): 1,398 to 4,991 s each on 16 vCPUs (AMD EPYC, Intel Xeon).", "r²SCAN+rVV10 force constants in VASP, 3 runs (100 atoms): 581 to 1,120 s each on 16 vCPUs (AMD EPYC, Intel Xeon).", "r²SCAN+rVV10 elastic constants in VASP, 6 runs (100 atoms): 825 to 1,667 s each on 16 vCPUs (AMD EPYC, Intel Xeon).", "HSE06 levels in VASP, 4 runs (100 atoms): 206 to 253 s each on 16 vCPUs (AMD EPYC, Intel Xeon).", "r²SCAN optical spectrum in VASP, 4 runs (100 atoms): 534 to 1,012 s each on 16 vCPUs (AMD EPYC).", "r²SCAN response to a field in VASP, with no result: 74 s on 16 vCPUs (Intel Xeon)."]}